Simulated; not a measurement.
{"formula": "Cs2GeOS2", "space_group": "C2/m", "property": "refractive index and optical absorption", "method": {"name": "r²SCAN+rVV10 by independent particles, moved to HSE06's gap, without excitons, local fields, phonons or spin–orbit coupling", "program": "dft", "known_error": "In our tests on 54 crystals with direct gaps over 1.2 eV, it missed the refractive index measured below the gap by 3% on average, while Abbe numbers were about a quarter too high, and absorption near the edge was often only half the measured."}, "notes": ["The remaining notes are on the crystal's structure and ground state.", "The gap in r²SCAN+rVV10 is typically 20 to 30% too narrow, by our tests."], "values": {"refractive_index_at_long_wavelengths": 1.85, "electronic_permittivity": 3.42, "refractive_index_at_589_nm": 1.89, "refractive_index_at_589_nm_by_polarisation": {"along b": 1.79, "at 57° from c": 1.88, "at 17° from a": 2.0}, "birefringence_at_long_wavelengths": 0.185, "birefringence_at_589_nm": 0.214, "abbe_number": 26, "onset_of_direct_absorption_at_1_per_μm_eV": 4.41, "onset_above_band_gap_eV": 0.32, "onset_of_direct_absorption_at_10_per_μm_eV": 4.81, "direct_absorption_at_589_nm_per_μm": 0, "efficiency_of_an_ideal_solar_cell_0.5_μm_thick_by_direct_absorption_percent": 0.0}, "structure": {"cell": {"a": 14.008, "b": 6.959, "c": 9.837, "beta": 130.29}, "sites": [["Cs", "4i", 0.0636, 0, 0.31], ["Cs", "4i", 0.2911, 0, 0.1883], ["Ge", "4i", 0.3934, 0, 0.832], ["O", "4g", 0, 0.3162, 0], ["S", "4i", 0.2141, 0, 0.7675], ["S", "4i", 0.3936, 0, 0.6135]], "relaxed_in": "r²SCAN+rVV10", "starting_structure": "a calculated one, made by putting other elements into a structure from the Materials Project or the Crystallography Open Database and relaxing it with the learned potential PET-OMat"}, "ground_state": {"method": "r²SCAN+rVV10", "program": "dft", "energy_above_hull_meV_per_atom": 2, "magnetic_order": "none"}, "notes_on_the_results": {"notes": ["Every transition is moved up by 0.72 eV, which makes the least direct gap 4.09 eV, as in HSE06. That is also its band gap.", "The transition across r²SCAN+rVV10's least direct gap, at Γ, is forbidden or nearly so: its Kane energy 2|p|²/m is under 0.01 eV. The first transition at that point whose mean Kane energy is 1 eV or more lies 0.38 eV higher.", "Direct absorption that is under 1 per μm, but can still matter in a thick piece, begins at the least direct gap of 4.09 eV.", "Some polarisation reaches 1 per μm at 4.29 eV, and at 4.73 eV all of them do, a spread of 0.44 eV. The first polarisation lies at 9° from a and the last along b, 90° apart.", "Up to 11 eV, the mean ε₂, smoothed by 0.1 eV, has peaks of 3.6 at 5.8 eV, 5.3 at 7.8 eV and 4.2 at 8.7 eV.", "The onsets share the error of HSE06's gap. In our tests on crystals other than halides to which it gave 4 to 6 eV, HSE06 missed 14 measured band gaps by 0.4 eV on average, nearly always too narrow, and 28 edges of absorption by as much, either way."]}, "run_times": {"this_property": ["HSE06 single point with band energies (12 atoms, 18 k-points, bands at 4 k-points): 25 s on 16 vCPUs (Intel Xeon).", "r²SCAN+rVV10 single point with independent-particle optics (12 atoms, 45 k-points, 115 bands, k·p interpolation between the k-points): 89 s on 4 vCPUs (Intel Xeon).", "r²SCAN+rVV10 single point with independent-particle optics (12 atoms, 45 k-points, 1 k-point for the optics, 27 empty bands): 50 s on 4 vCPUs (Intel Xeon).", "Together these used 16 vCPU-minutes."]}}